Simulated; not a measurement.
{"formula": "Nb6Co16Ge7", "space_group": "Fm-3m", "property": "orbital make-up of the electronic states", "method": {"name": "r²SCAN, with Löwdin's projections of the states", "program": "our DFT code", "known_error": "In our tests on 61 crystals, our DFT code and VASP agreed within 0.05 eV on a centre and 1 point on a share nine times in ten, but another choice of orbitals often changes a share by 10 to 60% of itself, and typically moves a centre by 0.1 eV, or by 0.3 for an early metal's d and 0.7 for a metal's p."}, "notes": ["Our DFT code projects the states on free atoms' orbitals, made orthogonal by Löwdin's method, and our own script averages over energy, so counts and shares are approximate.", "A shell's centre is the mean energy of the middle 80% of its filled states, over all its element's atoms, and its marks are the means around their 10% and 90% points. Its count includes its share of the bonds, so a formally empty shell has one too.", "Energies are from the Fermi level, and states are counted down to −12 eV, or −17 for Nb 4d, Ge 4s and Ge 4p. A shell may have gaps between its marks, so its centre is a mean and needn't be a level. Weight in a distant band can pull a mark far out, and the centre too.", "Densities of states are of both spins, and are converged to about 5%, except beside narrow peaks and in dips. Those at the Fermi level are averaged over about 0.1 eV, so beside a steep edge they take in its tail.", "The rest of the states lies in shells that aren't named, such as most elements' outer s, or in no orbital, as between the atoms. Most metals' empty p shells aren't projected on, so their neighbours' counts and shares take in part of that weight.", "The remaining notes are on the crystal's structure and ground state.", "r²SCAN puts the magnetic metals Cr, Fe and Co too low in energy beside many of their compounds, so one that has been made can seem unstable, most of all where that element is among its competing phases.", "r²SCAN can give a metal moments that are too large, or that the real one lacks, and can choose the wrong order."], "structure": {"cell": {"a": 11.364}, "sites": [["Nb", "24e", 0.2977, 0, 0], ["Co", "32f", 0.1191, 0.1191, 0.1191], ["Co", "32f", 0.3289, 0.3289, 0.3289], ["Ge", "4a", 0, 0, 0], ["Ge", "24d", 0, 0.25, 0.25]], "relaxed_in": "r²SCAN", "starting_structure": "a calculated one from the Materials Project"}, "values": {"filled_shells": {"Nb 4d": {"electrons_per_atom": 4.2, "centre_eV": -2.53, "lower_mark_eV": -5.8, "upper_mark_eV": -0.6}, "Co 3d": {"electrons_per_atom": 7.9, "centre_eV": -2.34, "lower_mark_eV": -4.5, "upper_mark_eV": -0.7}, "Ge 4s": {"electrons_per_atom": 1.3, "centre_eV": -10.35, "lower_mark_eV": -11.5, "upper_mark_eV": -6.0}, "Ge 4p": {"electrons_per_atom": 3.2, "centre_eV": -4.62, "lower_mark_eV": -6.6, "upper_mark_eV": -1.5}}, "states_at_the_fermi_level_per_eV_per_atom": 0.44, "mean_states_per_eV_per_atom_in_ranges_from_the_fermi_level": {"−1.5 to 0 eV": 1.07, "−0.3 to 0 eV": 0.66, "0 to 0.3 eV": 0.3, "0 to 1.5 eV": 0.81}, "shares_at_the_fermi_level_percent": {"Co 3d": 61, "Nb 4d": 25, "Ge 4p": 7, "Ge 4s": 1, "the rest": 7}, "states_at_the_fermi_level_per_eV_per_atom_of_its_element": {"Nb 4d": 0.52, "Co 3d": 0.48, "Ge 4s": 0.011, "Ge 4p": 0.13}}, "ground_state": {"method": "r²SCAN", "program": "our DFT code", "energy_above_hull_meV_per_atom": 111, "magnetic_order": "antiferromagnetic"}, "notes_on_the_results": {"notes": ["Within 1.5 eV of the Fermi level the density of states, per eV and atom and averaged over about 0.1 eV, is highest (1.69) at −0.85 eV. Within 1.5 eV of the Fermi level it is lowest (0.29) at +0.20 eV."]}, "run_times": {"this_property": ["Our DFT code, r²SCAN single point with density of states (29 atoms, 6×6×6 k-mesh, 10×10×10 k-mesh for the density of states, spin-polarised): 4.0 min on 16 vCPUs (AMD EPYC)."]}}